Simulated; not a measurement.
{"step": "CH3CH2CH2* → CH3CHCH2* + H*", "face": "Ni(111)", "about": "Part of a network of reactions for the thermal atomic layer deposition of Ni on itself. The slab was cut from the crystal at rev-vdW-DF2's lattice (a = 3.497 Å), and is 6.1 Å thick, with its lowest 50% of atoms held. It's a magnet in rev-vdW-DF2, with up to 0.7 μB on an atom, and the learned potentials that proposed its structures take no spin. In rev-vdW-DF2's tests of this slab with Cl, CO and an adatom, a finer k-mesh than the energies' moved an energy of adsorption by up to 0.01 eV (0.8%), a wider cell (where the site was the same) by 0.007 eV (0.4%), and more held layers by 0.01 eV (0.6%), where the percentages are of those energies' mean size. r²SCAN+rVV10 makes the clean slab a stronger magnet than rev-vdW-DF2 does (0.81 μB an atom against 0.65), and can stand apart on it: counted from CH₄ and H₂, it puts a C atom 0.48 eV higher, against at most 0.13 on the pure metals without spin.", "method": "Plane-wave PAW DFT in our DFT code. rev-vdW-DF2 made the structures and vibrations, from starts that learned potentials proposed, and r²SCAN+rVV10, optB88-vdW and RPBE are single points on those structures. optB88-vdW is close kin to rev-vdW-DF2, so their agreement shows little, and RPBE has no dispersion, so it binds large fragments too weakly. A star marks what is adsorbed. Each fragment is alone in its cell on a clean face, where a film that grows is crowded and rough. Energies are electronic, with no zero-point energy unless they say so. The slab is Ni64, with its lowest 32 atoms held, in a cell of 0.85 nm² by 22.5 Å, with a dipole correction. Its k-mesh is 2×2 shifted for structures and 3×3 shifted for energies, which are extrapolated from a Gaussian smearing of 0.2 eV. Each energy had a search for lower electronic states. rev-vdW-DF2's also tested for a magnet, and the other methods have spin only where it found one. Wavenumbers are with the slab held still, so by the reduced mass the stretch of a bond to one of its atoms is too low, by up to about half where that atom is much the lighter. Reactants and products are each at their lowest found, and apart, from runs that aren't among those timed here. Atoms count as bonded within 1.22 times the sum of their covalent radii plus 0.1 Å, and hollows of different stacking aren't told apart.", "search": "The learned potential PET-MAD began 18 scans and 40 guesses with the bonds half made, and refined the lowest, which it also tried at 24 other places. Another learned potential climbed from 32 copies of the lowest tops. DFT tried 2 of the lowest paths, and a lower one may exist. Moves between sites and conformers are taken to be faster than the step. One calculator jumped between all these structures, which is the likely cause of any warning on its trajectory's energy.", "known_errors": ["Against 15 barriers of small molecules on Ru, Rh, Ir and NiAl, derived from measurements (three are those of functionals that match molecular beams, one of them RPBE), the mean absolute error was 0.41 eV (46% of the mean size) in rev-vdW-DF2, 0.50 (55%) in r²SCAN+rVV10, 0.35 (39%) in optB88-vdW and 0.16 (18%) in RPBE. On average rev-vdW-DF2 put the 7 from the gas 0.56 eV (77%) too low, the 5 splittings on the surface 0.29 eV (31%) too low and the 3 recombinations 0.28 eV (22%) too high. In rev-vdW-DF2, 29 differences between them of over 0.2 eV (0.87 on average) were 58% off, and 86% had the right sign. So rev-vdW-DF2 missed our pass mark (0.2 eV and 25%, with differences under 50% off and 85% right in sign). RPBE met it. Trends between faces are barely tested. No measured case had a halogen, a precursor or a large ligand, or was on Mo or a silicide.", "A random 162 steps were searched again on PET-MAD alone, about three times as hard and from another seed. In rev-vdW-DF2 its top was over 0.1 eV lower (about 14% of a typical barrier) in 24, and that much higher in 11. Only 10 of the lower ones were converged saddles that lead to the products, and those were at most 0.5 eV lower.", "As a test of the program alone, VASP made r²SCAN+rVV10 single points on the same structures for 1099 steps of smaller fragments without spin. Its barriers differed from our DFT code's by a mean 0.004 eV (0.6% of their mean size), and by at most 0.03."], "outcome": "The top is a saddle that was converged on DFT's forces, with a negative curvature along its mode. DFT relaxations from its two sides gave the structures before and after it. Those could stop at 0.05 eV/Å, so either may be a shelf and no true minimum.", "top_above_the_reactants_eV": {"rev-vdW-DF2": 0.16, "r²SCAN+rVV10": 0.19, "optB88-vdW": 0.22, "RPBE": 0.27, "range": "0.11 eV, 52% of their mean size (0.06 eV without RPBE)"}, "reaction_energy_eV": {"rev-vdW-DF2": -0.42, "r²SCAN+rVV10": -0.42, "optB88-vdW": -0.4, "RPBE": -0.27, "range": "0.15 eV, 40% of their mean size (0.02 eV without RPBE)", "signs": "agree"}, "rates": {"about": "By transition-state theory, at kT/h over the highest in free energy of the top and the two sides, with no tunnelling, diffusion or count of equivalent paths. Where two fragments meet, a constant is per site, and is to be multiplied by both coverages. The adsorbate's atoms vibrate harmonically on a rigid slab, with imaginary modes and those under 50 cm⁻¹ raised to that, which understates the entropy of what is loosely bound.", "°C": [200, 300, 400], "forward": {"rev-vdW-DF2_zero_point_change_to_the_top_eV": -0.11, "rev-vdW-DF2_prefactor_over_the_top_at_300_°C_per_s": "4.0e+12", "log10_rate_constant_per_s": {"rev-vdW-DF2": [12.1, 12.2, 12.3], "r²SCAN+rVV10": [11.7, 11.9, 12.1], "optB88-vdW": [11.5, 11.7, 11.9], "RPBE": [10.9, 11.2, 11.5], "range": [1.2, 1.0, 0.8], "range_without_RPBE": [0.6, 0.5, 0.4]}}, "backward": {"rev-vdW-DF2_zero_point_change_to_the_top_eV": -0.02, "rev-vdW-DF2_prefactor_over_the_top_at_300_°C_per_s": "8.9e+12", "log10_rate_constant_per_s": {"rev-vdW-DF2": [6.9, 8.0, 8.8], "r²SCAN+rVV10": [6.5, 7.7, 8.5], "optB88-vdW": [6.6, 7.7, 8.5], "RPBE": [7.3, 8.3, 9.1], "range": [0.8, 0.6, 0.6], "range_without_RPBE": [0.4, 0.3, 0.3]}}}, "in_rev-vdW-DF2": {"apart": {"CH3CH2CH2*": "C to 3 Ni; C to 1 Ni; H to 1 Ni", "CH3CHCH2*": "C to 3 Ni; C to 1 Ni", "H*": "H to 3 Ni"}, "along_the_path": {"before": {"eV_against_the_top_on_the_structures_mesh": -0.16, "parting_C4–H5_Å": 1.15, "bonded": "C to 3 Ni; C to 1 Ni; H to 1 Ni"}, "top": {"eV_against_the_top_on_the_structures_mesh": 0.0, "parting_C4–H5_Å": 1.46, "bonded": "C to 3 Ni; C to 1 Ni; H to 1 Ni"}, "after": {"eV_against_the_top_on_the_structures_mesh": -0.43, "parting_C4–H5_Å": 2.32, "bonded": "C to 3 Ni; C to 1 Ni; H to 3 Ni"}}, "at_the_top": {"bonds_to_the_slab_Å": {"C1–Ni(s)": [2.1, 2.15, 2.17], "C4–Ni(s)": [2.08], "H5–Ni(s)": [1.57]}, "own_bonds_Å": {"C1–C4": 1.49, "C4–C7": 1.52}, "bader_charge_e": -0.25, "bader_charges_e": {"C1": -0.29, "C4": -0.07, "C7": 0.03}, "work_function_eV": {"clean": 5.33, "with_it": 4.37}, "d_band_centre_of_the_bonded_atoms_when_clean_eV": -1.46, "moment_of_the_cell_μB": {"clean": 41.45, "with_it": 40.65}, "largest_move_of_a_slab_atom_Å": 0.14, "wavenumbers_cm-1": "847i 81 115 171 190 228 313 412 441 573 613 869 969 994 1032 1094 1110 1160 1273 1309 1357 1422 1430 1669 2668 2731 2915 2973 2995 3011", "structure_Å": "C1 0.00 0.00 1.65; H2 -0.91 0.60 1.94; H3 0.90 0.58 1.98; C4 -0.02 -1.38 2.22; H5 -0.07 -2.52 1.30; H6 -0.99 -1.63 2.66; C7 1.16 -1.79 3.07; H8 2.12 -1.54 2.57; H9 1.17 -2.87 3.27; H10 1.12 -1.26 4.03; Ni(s) 0.02 -1.46 0.14; Ni(s) -1.23 0.72 0.05; Ni(s) 1.28 0.72 0.05"}}, "run_times": ["a search for a fragment's poses with the learned potential PET-MAD (74 atoms): 612 s on 16 vCPUs (Intel Xeon).", "a search for a step's saddles with the learned potential PET-MAD (74 atoms): 559 s on 16 vCPUs (Intel Xeon).", "rev-vdW-DF2 search for a saddle and its ends in our DFT code, with the learned potential PET-MAD choosing the steps (74 atoms): 1,235 s on 16 vCPUs (Intel Xeon).", "rev-vdW-DF2 relaxation of a slab in our DFT code (64 atoms): 78 s on 16 vCPUs (AMD EPYC).", "rev-vdW-DF2 single point on a slab in our DFT code, with a search for lower electronic states, 3 runs (64 to 74 atoms): 145 to 264 s each on 16 vCPUs (AMD EPYC, Intel Xeon).", "r²SCAN+rVV10 single point on a slab in our DFT code, with a search for lower electronic states, 2 runs (64 to 74 atoms): 509 to 550 s each on 16 vCPUs (AMD EPYC, Intel Xeon).", "optB88-vdW single point on a slab in our DFT code, with a search for lower electronic states, 2 runs (64 to 74 atoms): 158 to 495 s each on 16 vCPUs (AMD EPYC, Intel Xeon).", "RPBE single point on a slab in our DFT code, with a search for lower electronic states, 2 runs (64 to 74 atoms): 218 to 316 s each on 16 vCPUs (Intel Xeon).", "searches for saddles and their ends with a learned potential, and not DFT (74 atoms): 5 s on one shared H100.", "rev-vdW-DF2 force constants of an adsorbate by finite differences in our DFT code, 2 runs (74 atoms): 522 to 1,873 s each on 16 vCPUs (AMD EPYC, Intel Xeon)."]}